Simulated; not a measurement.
{"formula": "Cs3Tl2Te4", "space_group": "C2/c", "property": "electric field gradients and quadrupole couplings", "method": {"name": "r²SCAN+rVV10", "program": "dft", "known_error": "In our tests on 74 crystals, 83 quadrupole couplings of various elements lay typically 10% from the measured ones, and within 25% four times in five, though small ones can be far off."}, "notes": ["The gradients are for atoms at rest. Vzz is the tensor's principal value of largest size. A coupling is the size of eQVzz/h, for the isotope's tabulated quadrupole moment Q (Stone, IAEA, INDC(NDS)-0833, 2021). A site's number counts its element's sites in the structure's order.", "Spin–orbit coupling is left out, which can move the gradients at and beside Tl and Te. In our tests it moved some heavy elements' by next to nothing, and Bi's in Bi₂Se₃ by over half.", "We haven't compared a gradient at Tl with measurement, so the known error doesn't cover it."], "caution": "Some of these results are doubtful; see the notes after them.", "structure": {"cell": {"a": 14.983, "b": 12.449, "c": 9.291, "beta": 99.89}, "sites": [["Cs", "4e", 0, 0.1236, 0.25], ["Cs", "8f", 0.1454, 0.3779, 0.6209], ["Tl", "8f", 0.1929, 0.1189, 0.9286], ["Te", "8f", 0.1116, 0.3184, 0.0124], ["Te", "8f", 0.1656, 0.0646, 0.6106]], "relaxed_in": "r²SCAN+rVV10", "starting_structure": "a calculated one from the Alexandria database"}, "values": {"sites": {"Cs1": {"Vzz_1e21_V_per_m2": -4.66, "asymmetry": 0.54, "Vzz_axis": "at 46° to its shortest bond (to Te)", "isotope": "133Cs", "quadrupole_coupling_size_MHz": 0.387, "highest_NQR_line_MHz": 0.08}, "Cs2": {"Vzz_1e21_V_per_m2": -4.79, "asymmetry": 0.53, "Vzz_axis": "at 32° to its shortest bond (to Te)", "isotope": "133Cs", "quadrupole_coupling_size_MHz": 0.397, "highest_NQR_line_MHz": 0.083}, "Tl": {"Vzz_1e21_V_per_m2": -7.95, "asymmetry": 0.81}, "Te1": {"Vzz_1e21_V_per_m2": -37.1, "asymmetry": 0.37}, "Te2": {"Vzz_1e21_V_per_m2": 58.7, "asymmetry": 0.39}}}, "ground_state": {"method": "r²SCAN+rVV10", "program": "dft", "energy_above_hull_meV_per_atom": 62, "magnetic_order": "none"}, "notes_on_the_results": {"notes": ["At Tl, Te1 and Te2, a coarser mesh of k-points may change the gradient by up to a quarter, or by 0.04 × 10²¹ V/m² where it is small.", "Where the asymmetry is near 1, Vzz's sign and axis say little."]}, "run_times": {"this_property": ["r²SCAN+rVV10 single point with electric field gradients, 2 runs (18 atoms): 34 s (120 k-points) and 90 s (256 k-points) on 16 vCPUs (Intel Xeon)."]}}